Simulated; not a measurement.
{"formula": "V4GaC2", "space_group": "Cmcm", "property": "plasma frequency and Fermi velocity", "method": {"name": "r²SCAN", "program": "The DFT code and BoltzTraP2 26.3.1", "known_error": "In our tests on 28 metals, its plasma frequencies missed the measured ones by 13% in the median and were mostly too high, most of all in the magnets Fe and FeSn, at 1.7 and 2.6 times the measured."}, "notes": ["BoltzTraP2 interpolated the bands from 800 irreducible k-points. The sums over the Fermi surface are at 300 K, without spin–orbit coupling. The plasma frequency is Drude's, unscreened. All electrons are taken to have one mean free path λ, which isn't calculated. Correlations that make electrons heavier are left out.", "These are the figures of the magnetic order that is given, and can change much with that order."], "caution": "The crystal's structure or ground state is in some doubt; see the notes after the results.", "structure": {"cell": {"a": 3.044, "b": 9.905, "c": 10.394}, "sites": [["V", "4a", 0, 0, 0], ["V", "4c", 0, 0.4099, 0.25], ["V", "8f", 0, 0.2565, 0.605], ["Ga", "4c", 0, 0.1077, 0.25], ["C", "8f", 0, 0.3655, 0.0595]], "relaxed_in": "r²SCAN", "starting_structure": "a calculated one from the Alexandria database"}, "values": {"plasma_frequency_eV": 2.7, "rms_fermi_velocity_1e5_m_per_s": 2.45, "resistivity_times_mean_free_path_1e-16_ohm_m2": 17.7, "lowest_plasma_frequency_eV": 1.84, "highest_plasma_frequency_eV": 3.33, "resistivity_times_mean_free_path_along_best_axis_1e-16_ohm_m2": 11.5, "resistivity_times_mean_free_path_along_worst_axis_1e-16_ohm_m2": 35.7}, "ground_state": {"method": "r²SCAN", "program": "dft", "energy_above_hull_meV_per_atom": 51, "magnetic_order": "antiferromagnetic", "kind_of_order_is_decided_in_this_method": false}, "notes_on_the_results": {"notes": ["The plasma frequency is 3.33 eV along a, 2.72 along c and 1.84 along b, with a root mean square of 2.70. On their own k-mesh, these sums have 0.52 states per eV and atom at the Fermi level.", "The resistivity times λ is 11.5 × 10⁻¹⁶ Ω m² along a, 18.2 along c and 35.7 along b, with a harmonic mean of 17.7.", "The remaining notes are on the crystal's structure and ground state.", "The magnetic order is undecided, since the lowest states are too close to rank with confidence. Only some starts reach its moments, and DFT often gives such a metal moments that the real one lacks, so this one's may not be real."]}, "run_times": {"this_property": ["r²SCAN single point with band energies, 9 runs (28 atoms, 288 k-points, spin-polarised): from 57 s (bands at 60 k-points) to 2.2 min (bands at 320 k-points) on 16 vCPUs (AMD EPYC), summing to 16 min.", "BoltzTraP2, band interpolation and Boltzmann transport, 4 runs (28 atoms, 32 bands): from 3 s (60 irreducible k-points) to 7 s (800 irreducible k-points) on 4 vCPUs (AMD EPYC), summing to 18 s.", "Together these used 4.3 vCPU-hours."]}}